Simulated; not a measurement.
{"formula": "SrPtIn", "space_group": "Pnma", "property": "dilute substitutional solute", "of": {"solute": "Ni"}, "method": {"name": "r²SCAN supercell, relaxed in a fixed cell and corrected for its strain", "program": "dft", "known_error": "In pure non-magnetic metals, plain r²SCAN missed 22 measured heats of solution by 0.13 eV on average and up to 0.5, 32 changes of volume by 0.6 Å³ and up to 3.8, with transition metals' the worst, and 18 bindings with a vacancy by 0.07 eV and up to 0.2, and all three heats at saturation were 0.3 to 0.7 eV too high; no compound was checked."}, "notes": ["One atom of Ni took the place of one of Pt or In or Sr in a supercell of 48 atoms that repeats every 11.4 Å, and the atoms were relaxed in the fixed cell. Each of three unlike sites was calculated.", "The values leave out spin–orbit coupling."], "values": {"replaces": "Pt", "heat_of_solution_from_its_element_eV": 0.43, "chemical_potential_of_the_replaced_atom_for_that_heat_from_its_element_eV": -1.48, "heat_of_solution_at_saturation_eV": 0.43, "change_of_volume_Å3_per_solute_atom": -3.4}, "structure": {"cell": {"a": 7.623, "b": 4.53, "c": 8.514}, "sites": [["Sr", "4c", 0.0304, 0.25, 0.1786], ["Pt", "4c", 0.2784, 0.25, 0.8795], ["In", "4c", 0.1463, 0.25, 0.5654]], "relaxed_in": "r²SCAN", "starting_structure": "a calculated one from the Materials Project"}, "ground_state": {"method": "r²SCAN", "program": "dft", "energy_above_hull_meV_per_atom": 0, "magnetic_order": "none"}, "notes_on_the_results": {"notes": ["Its heat of solution on Pt is 0.43 eV, counted from ferromagnetic fcc Ni (space group Fm-3m). That is for the growth of the host that favours the solute most, with a chemical potential, counted from the element at 0 K, of −1.48 eV for Pt, in equilibrium with solid Sr₂Pt₂In from the Materials Project and solid SrIn₂ from the Materials Project. The heat would be 1.18 eV on In and 1.79 eV on Sr, in the growth that favours each. So those differences needn't be site preferences. The Ni prefers the site of Pt to that of In by 0.75 eV where the host is grown poorest in Pt or In, and the site of Pt to that of In by 0.17 eV where it is poorest in Sr. None of the compounds of Ni that were calculated would form first in that growth, so the heat at saturation is the same. The higher the heat at saturation, the less dissolves.", "With the Ni on Pt, relaxing moves the nearest atoms: 4 In by 0.07 Å inwards on average; 5 Sr by 0.02 Å outwards. The Ni ends 0.09 Å off the site, and as nearest neighbours has 4 In at 2.70 to 2.83 Å and 5 Sr at 3.18 to 3.38 Å. By the cell's stress and the host's bulk modulus, each atom of Ni would shrink the crystal by 3.4 Å³, or 14% of a mean atom's volume. The Ni has next to no moment.", "On In the Ni would change the volume by −5.4 Å³, ends 0.71 Å off the site, and has 3 Pt at 2.59 to 2.63 Å, 1 Sr at 2.87 Å and 2 In at 2.87 Å. On Sr it would change the volume by −12.0 Å³, ends 1.25 Å off the site, and has 3 Pt at 2.67 Å, 3 In at 2.75 to 3.01 Å and 1 Sr at 2.88 Å.", "No site between the atoms was calculated. Each cell was relaxed again after the Ni had been pushed 0.3 Å off its place, so that no symmetry could hold it. That gained no more than 0.02 eV. A lower form may still have been missed. Zero-point motion and the entropy of vibrations are left out."]}, "run_times": {"this_property": ["Choice of a supercell: 3 s on 16 vCPUs (Intel Xeon).", "r²SCAN single point, 9 runs: from 13 s (12 atoms, 500 k-points) to 3.0 min (48 atoms, 5×5×5 k-mesh) on 16 vCPUs (AMD EPYC), summing to 13 min.", "r²SCAN relaxation in a fixed cell, 14 runs (48 atoms, 16 k-points): from 35 s (4 steps) to 5.8 min (spin-polarised, 11 steps) on 16 vCPUs (AMD EPYC), summing to 27 min.", "Together these used 11 vCPU-hours.", "Its runs, timed or not, include those on the perfect crystal, but not any shared ones behind its elements' energies and its competing phases."]}}